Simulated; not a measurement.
{"material": "amorphous Sr₀.₇Al₀.₃O₀.₉₉N₀.₁₁ on Ge", "family": "amorphous insulators on silicon, germanium and other cubic channels", "design": {"channel": "Ge", "host": "Sr", "guest": "Al", "share": 0.3, "nitrogen": 0.1}, "what": "one periodic stack of amorphous Sr₀.₇Al₀.₃O₀.₉₉N₀.₁₁ and Ge(001), with two interfaces", "formula": "Al19Sr45Ge88N9O76", "method": "A stack is periodic, with two abrupt interfaces on Ge(001), and has no native oxide, interlayer, hydrogen or fixed charge. The insulator has just enough extra anions to take the electrons of the faces' cut bonds. The insulator was melted and quenched between the faces by the learned potential PET-MAD, with every mass set to 25 u, under restraints that keep the channel whole, its back bonds free of anions, the anions apart and the film unpolarised. Then r²SCAN relaxed it for up to about eight steps at one k-point, with the channel's inner planes held, and lined up the two sides by the potentials at their atoms. The insulator's edges are medians over 6 cells of the glass alone, which PET-MAD quenched and r²SCAN relaxed. They are from PBE0 with 1/ε∞ of exact exchange, in one snapshot of PET-MAD's zero-point and 300 K vibrations. The channel's edges are HSE06's at r²SCAN's lattice, with the valence edge raised as spin–orbit coupling raises r²SCAN's. The code is our DFT code, but for the channel's lattice and spin–orbit shift and the glass's ε∞, which are VASP's.", "check_against_measurements": {"summary": "This method failed its check, against internal photoemission from one group on 12 channels and photoemission from seven groups on silicon. Between channels, a change in the insulator's conduction edge over the channel's valence edge was 0.68 eV off (root mean square), where 0.5 was allowed and predicting no change gives 0.70. A change of insulator was 0.69 eV off for electrons, against 0.64, and 0.87 for holes, against 0.92. Without silica, both were about twice as far off as predicting no change. Against internal photoemission, the conduction edges of insulators other than silica lay 0.5 eV too low on silicon, on average, and 0.5 eV too high on germanium. Barriers for holes were 0.7 eV too high on average, and Al₂O₃'s and HfO₂'s on silicon 0.9 to 2.3 eV too high. Nine of the alloy channels weren't compared, SiGe among them. The channel's gap, which the barrier for electrons subtracts, is unchecked, as are the density, the permittivity and the bonds.", "properties": {}}, "caveats": ["The potential feels no long-range field, and it sets where the ions near the interface end up, and so the interface's dipole. Melting eight pairs again in r²SCAN moved their mean barriers by up to 0.7 eV, and the standard errors leave that out.", "A stack has a gap if r²SCAN gives it over 0.3 eV at its one k-point. The others are averaged in, and the mean is unsound if they are the majority.", "By our own rule, a cell is partly crystallised if its cations' strongest Bragg peak is over half a perfect crystal's. Glassy ones have 0.15 to 0.4 of it, and some lie between.", "The hybrid's gaps of these glasses can miss those of real films by about 2 eV either way. Silica's is 9.9 eV against a measured 8.9 (Afanas'ev and Stesmans, 2000)."], "this_stack": {"electron_barrier_ev": 1.762, "hole_barrier_ev": 1.654, "r2scan_gap_at_one_k_point_ev": 0.008}, "mean_of_all_stacks": {"electron_barrier_ev": 1.795, "hole_barrier_ev": 1.622, "percent_with_a_gap": 50.0}, "partly_crystallised": false, "strongest_bragg_peak_of_the_cations": 0.154, "mean_atom_of_the_channel_faces": {"bonds_to_insulator_anions": 1.812, "bonds_to_insulator_cations": 0.0, "bonds_along_the_face": 0.125, "share_with_under_four_bonds": 0.062}, "largest_force_left_ev_angstrom": 0.065, "quench_ps": 13.8, "structure_from_learned_potential": {"lattice_angstrom": [[11.361, 0.0, 0.0], [0.0, 11.361, 0.0], [0.0, 0.0, 36.233]], "sites_fractional": [["Ge", 0.019, 0.0057, 0.3842], ["Ge", 0.2389, 0.2255, 0.3924], ["Ge", 0.9534, 0.452, 0.395], ["Ge", 0.2704, 0.7637, 0.391], ["Ge", 0.4836, 0.9724, 0.3962], ["Ge", 0.7859, 0.2837, 0.3931], ["Ge", 0.5203, 0.5055, 0.3916], ["Ge", 0.7229, 0.722, 0.393], ["Ge", 0.1209, 0.3732, 0.3568], ["Ge", 0.3805, 0.1162, 0.3545], ["Ge", 0.1328, 0.8664, 0.3492], ["Ge", 0.3805, 0.6209, 0.3531], ["Ge", 0.6338, 0.3705, 0.353], ["Ge", 0.8721, 0.1279, 0.3529], ["Ge", 0.6207, 0.8686, 0.3542], ["Ge", 0.8705, 0.6127, 0.3554], ["Ge", 0.0013, 0.2507, 0.3141], ["Ge", 0.2534, 0.0007, 0.3129], ["Ge", 0.9958, 0.7421, 0.3148], ["Ge", 0.2471, 0.4986, 0.3159], ["Ge", 0.5009, 0.2469, 0.3153], ["Ge", 0.7459, 0.9979, 0.3152], ["Ge", 0.4988, 0.7483, 0.3134], ["Ge", 0.749, 0.4989, 0.3129], ["Ge", 0.125, 0.125, 0.2744], ["Ge", 0.375, 0.375, 0.2744], ["Ge", 0.125, 0.625, 0.2744], ["Ge", 0.375, 0.875, 0.2744], ["Ge", 0.625, 0.125, 0.2744], ["Ge", 0.875, 0.375, 0.2744], ["Ge", 0.625, 0.625, 0.2744], ["Ge", 0.875, 0.875, 0.2744], ["Ge", 0.0, 0.0, 0.2352], ["Ge", 0.25, 0.25, 0.2352], ["Ge", 0.0, 0.5, 0.2352], ["Ge", 0.25, 0.75, 0.2352], ["Ge", 0.5, 0.0, 0.2352], ["Ge", 0.75, 0.25, 0.2352], ["Ge", 0.5, 0.5, 0.2352], ["Ge", 0.75, 0.75, 0.2352], ["Ge", 0.125, 0.375, 0.196], ["Ge", 0.375, 0.125, 0.196], ["Ge", 0.125, 0.875, 0.196], ["Ge", 0.375, 0.625, 0.196], ["Ge", 0.625, 0.375, 0.196], ["Ge", 0.875, 0.125, 0.196], ["Ge", 0.625, 0.875, 0.196], ["Ge", 0.875, 0.625, 0.196], ["Ge", 0.0, 0.25, 0.1568], ["Ge", 0.25, 0.0, 0.1568], ["Ge", 0.0, 0.75, 0.1568], ["Ge", 0.25, 0.5, 0.1568], ["Ge", 0.5, 0.25, 0.1568], ["Ge", 0.75, 0.0, 0.1568], ["Ge", 0.5, 0.75, 0.1568], ["Ge", 0.75, 0.5, 0.1568], ["Ge", 0.125, 0.125, 0.1176], ["Ge", 0.375, 0.375, 0.1176], ["Ge", 0.125, 0.625, 0.1176], ["Ge", 0.375, 0.875, 0.1176], ["Ge", 0.625, 0.125, 0.1176], ["Ge", 0.875, 0.375, 0.1176], ["Ge", 0.625, 0.625, 0.1176], ["Ge", 0.875, 0.875, 0.1176], ["Ge", 0.9952, 0.0045, 0.0774], ["Ge", 0.2456, 0.2537, 0.076], ["Ge", 0.0019, 0.4996, 0.0789], ["Ge", 0.2495, 0.7492, 0.0788], ["Ge", 0.4943, 0.0072, 0.0787], ["Ge", 0.7472, 0.2542, 0.0793], ["Ge", 0.4976, 0.5035, 0.078], ["Ge", 0.7495, 0.753, 0.0778], ["Ge", 0.1299, 0.3899, 0.0364], ["Ge", 0.3727, 0.13, 0.0366], ["Ge", 0.1139, 0.8654, 0.0413], ["Ge", 0.3694, 0.6213, 0.0381], ["Ge", 0.6188, 0.3731, 0.0398], ["Ge", 0.8743, 0.1406, 0.0393], ["Ge", 0.6275, 0.8899, 0.0412], ["Ge", 0.883, 0.6287, 0.0405], ["Ge", 0.9778, 0.2873, 0.9989], ["Ge", 0.253, 0.9746, 0.0044], ["Ge", 0.0316, 0.716, 0.9976], ["Ge", 0.2425, 0.5114, 0.9907], ["Ge", 0.5196, 0.2355, 0.9957], ["Ge", 0.7253, 0.0421, 0.0025], ["Ge", 0.4799, 0.7816, 0.0062], ["Ge", 0.7643, 0.4902, 0.0056], ["O", 0.5249, 0.7072, 0.5127], ["Sr", 0.5861, 0.3378, 0.7361], ["Al", 0.1986, 0.287, 0.7764], ["O", 0.8395, 0.8875, 0.8929], ["Al", 0.8771, 0.9164, 0.5213], ["Sr", 0.7872, 0.59, 0.7895], ["O", 0.129, 0.1114, 0.3988], ["O", 0.0292, 0.2577, 0.626], ["Sr", 0.9476, 0.3292, 0.7464], ["O", 0.9589, 0.7767, 0.6224], ["N", 0.117, 0.1676, 0.7528], ["O", 0.7093, 0.449, 0.8746], ["O", 0.3457, 0.5153, 0.8319], ["O", 0.7082, 0.5617, 0.966], ["Sr", 0.967, 0.8257, 0.8409], ["Sr", 0.3563, 0.697, 0.56], ["Sr", 0.745, 0.1163, 0.9163], ["O", 0.5788, 0.9942, 0.592], ["Sr", 0.8323, 0.561, 0.664], ["Sr", 0.2887, 0.2049, 0.7004], ["O", 0.9844, 0.9487, 0.4277], ["O", 0.5814, 0.2796, 0.5775], ["Sr", 0.131, 0.0702, 0.4649], ["O", 0.456, 0.3009, 0.9561], ["O", 0.726, 0.9253, 0.5077], ["O", 0.8818, 0.1416, 0.7178], ["Sr", 0.0593, 0.6377, 0.747], ["Sr", 0.7186, 0.1235, 0.5557], ["Al", 0.4805, 0.98, 0.8639], ["N", 0.5781, 0.7204, 0.5502], ["Al", 0.4633, 0.2243, 0.551], ["O", 0.935, 0.7859, 0.505], ["O", 0.9172, 0.0266, 0.6385], ["O", 0.9985, 0.3973, 0.8872], ["N", 0.3546, 0.1468, 0.5819], ["Sr", 0.6158, 0.4825, 0.559], ["Sr", 0.2321, 0.7818, 0.9284], ["Sr", 0.3199, 0.5532, 0.6563], ["Sr", 0.559, 0.3634, 0.6388], ["Sr", 0.5184, 0.9307, 0.5174], ["O", 0.1415, 0.4319, 0.7653], ["O", 0.9437, 0.1594, 0.8898], ["Al", 0.0565, 0.3906, 0.6544], ["O", 0.7833, 0.7798, 0.4333], ["Sr", 0.8959, 0.8397, 0.6879], ["Sr", 0.2827, 0.7821, 0.8205], ["O", 0.3681, 0.938, 0.6381], ["Sr", 0.8162, 0.2146, 0.6603], ["O", 0.5363, 0.1399, 0.5165], ["O", 0.7302, 0.2405, 0.4369], ["O", 0.7745, 0.3723, 0.7823], ["O", 0.1389, 0.1221, 0.533], ["O", 0.3559, 0.2819, 0.766], ["Al", 0.0769, 0.6831, 0.6364], ["N", 0.3241, 0.9136, 0.5648], ["Sr", 0.6927, 0.8218, 0.5998], ["Sr", 0.2202, 0.3071, 0.5961], ["O", 0.7393, 0.4565, 0.6163], ["N", 0.0214, 0.9376, 0.7373], ["O", 0.1581, 0.4105, 0.5434], ["O", 0.415, 0.651, 0.9074], ["O", 0.4574, 0.4501, 0.4319], ["O", 0.7356, 0.841, 0.8207], ["Sr", 0.8366, 0.3136, 0.844], ["Sr", 0.3554, 0.5243, 0.7632], ["O", 0.6314, 0.0099, 0.8717], ["Sr", 0.4967, 0.515, 0.9532], ["Sr", 0.1458, 0.0788, 0.853], ["Al", 0.0893, 0.0182, 0.7769], ["O", 0.3958, 0.106, 0.8588], ["O", 0.6161, 0.9056, 0.7547], ["O", 0.0883, 0.7056, 0.6838], ["O", 0.6125, 0.6218, 0.4126], ["O", 0.9316, 0.0473, 0.5016], ["Sr", 0.7723, 0.0085, 0.4481], ["Sr", 0.0016, 0.7342, 0.4466], ["O", 0.2143, 0.7328, 0.6179], ["O", 0.4008, 0.3405, 0.5237], ["O", 0.0386, 0.5297, 0.6288], ["O", 0.3624, 0.8696, 0.9883], ["Sr", 0.5407, 0.5823, 0.8525], ["O", 0.825, 0.652, 0.7272], ["Sr", 0.6104, 0.6984, 0.7167], ["Sr", 0.3489, 0.1176, 0.9299], ["Sr", 0.5505, 0.9954, 0.6829], ["O", 0.5459, 0.7543, 0.9622], ["Sr", 0.4039, 0.0589, 0.7807], ["O", 0.221, 0.9669, 0.7965], ["O", 0.9704, 0.7784, 0.9575], ["Sr", 0.8492, 0.3639, 0.4798], ["O", 0.195, 0.2275, 0.9017], ["Sr", 0.999, 0.9824, 0.9326], ["O", 0.0163, 0.2281, 0.9564], ["Sr", 0.3447, 0.312, 0.8556], ["N", 0.6223, 0.1316, 0.9766], ["O", 0.7861, 0.5052, 0.5226], ["O", 0.6307, 0.7624, 0.8903], ["O", 0.8895, 0.2549, 0.5439], ["N", 0.1467, 0.6299, 0.977], ["Al", 0.0457, 0.2643, 0.9084], ["O", 0.0298, 0.2535, 0.4795], ["O", 0.4245, 0.9057, 0.9037], ["Sr", 0.4105, 0.6434, 0.4603], ["O", 0.3787, 0.8623, 0.4132], ["O", 0.2075, 0.3781, 0.6628], ["Sr", 0.9283, 0.4441, 0.5704], ["Sr", 0.1694, 0.406, 0.4738], ["Al", 0.7111, 0.8763, 0.8675], ["O", 0.6873, 0.8182, 0.667], ["O", 0.9841, 0.6314, 0.8125], ["O", 0.5452, 0.0287, 0.4364], ["Al", 0.4273, 0.0067, 0.5965], ["O", 0.3621, 0.4891, 0.587], ["Sr", 0.7616, 0.7839, 0.9497], ["O", 0.1393, 0.8633, 0.8764], ["O", 0.9793, 0.0212, 0.8116], ["O", 0.3797, 0.0252, 0.7186], ["Al", 0.3087, 0.4536, 0.5408], ["O", 0.8655, 0.9344, 0.5695], ["O", 0.213, 0.6998, 0.431], ["Al", 0.9694, 0.9222, 0.6041], ["O", 0.2552, 0.7093, 0.759], ["O", 0.8065, 0.9838, 0.9652], ["Sr", 0.2296, 0.872, 0.7137], ["N", 0.4947, 0.4999, 0.6987], ["O", 0.4808, 0.8868, 0.8239], ["Al", 0.0552, 0.1032, 0.6351], ["Al", 0.2288, 0.0492, 0.564], ["O", 0.8678, 0.3928, 0.9818], ["O", 0.9832, 0.5016, 0.4407], ["O", 0.1966, 0.9967, 0.9597], ["Al", 0.5976, 0.8258, 0.7957], ["O", 0.1204, 0.0957, 0.6779], ["O", 0.6131, 0.2138, 0.683], ["Sr", 0.4912, 0.2441, 0.4599], ["Sr", 0.1218, 0.4873, 0.8349], ["Al", 0.9972, 0.1764, 0.5208], ["O", 0.1736, 0.2772, 0.824], ["Sr", 0.7405, 0.6963, 0.4979], ["Al", 0.4992, 0.7761, 0.9155], ["N", 0.1218, 0.9918, 0.603], ["O", 0.3046, 0.5673, 0.5088], ["Sr", 0.8164, 0.9968, 0.7684], ["O", 0.578, 0.6722, 0.79], ["Sr", 0.8546, 0.5069, 0.9179], ["Al", 0.2474, 0.8838, 0.611], ["O", 0.9372, 0.3901, 0.6844], ["O", 0.2781, 0.2393, 0.4392], ["Al", 0.0284, 0.088, 0.7169]]}, "structure_after_r2scan": {"lattice_angstrom": [[11.361, 0.0, 0.0], [0.0, 11.361, 0.0], [0.0, 0.0, 36.233]], "sites_fractional": [["Ge", 0.0179, 0.0075, 0.3833], ["Ge", 0.2367, 0.2263, 0.3912], ["Ge", 0.9494, 0.4515, 0.3935], ["Ge", 0.2672, 0.7648, 0.3896], ["Ge", 0.4808, 0.9725, 0.3961], ["Ge", 0.7852, 0.2842, 0.3911], ["Ge", 0.5213, 0.5078, 0.3899], ["Ge", 0.7235, 0.7235, 0.3912], ["Ge", 0.1205, 0.3748, 0.3566], ["Ge", 0.3802, 0.118, 0.3544], ["Ge", 0.1303, 0.8686, 0.3483], ["Ge", 0.3792, 0.6223, 0.3524], ["Ge", 0.6327, 0.3717, 0.3518], ["Ge", 0.8719, 0.1275, 0.3519], ["Ge", 0.6197, 0.8706, 0.3539], ["Ge", 0.8698, 0.6137, 0.3543], ["Ge", 0.0021, 0.2509, 0.3137], ["Ge", 0.2539, 0.0014, 0.3124], ["Ge", 0.9955, 0.7422, 0.3138], ["Ge", 0.2467, 0.4984, 0.315], ["Ge", 0.5006, 0.2473, 0.3143], ["Ge", 0.7461, 0.9982, 0.3143], ["Ge", 0.4988, 0.749, 0.3128], ["Ge", 0.7489, 0.4994, 0.3119], ["Ge", 0.125, 0.125, 0.2744], ["Ge", 0.375, 0.375, 0.2744], ["Ge", 0.125, 0.625, 0.2744], ["Ge", 0.375, 0.875, 0.2744], ["Ge", 0.625, 0.125, 0.2744], ["Ge", 0.875, 0.375, 0.2744], ["Ge", 0.625, 0.625, 0.2744], ["Ge", 0.875, 0.875, 0.2744], ["Ge", 0.0, 0.0, 0.2352], ["Ge", 0.25, 0.25, 0.2352], ["Ge", 0.0, 0.5, 0.2352], ["Ge", 0.25, 0.75, 0.2352], ["Ge", 0.5, 0.0, 0.2352], ["Ge", 0.75, 0.25, 0.2352], ["Ge", 0.5, 0.5, 0.2352], ["Ge", 0.75, 0.75, 0.2352], ["Ge", 0.125, 0.375, 0.196], ["Ge", 0.375, 0.125, 0.196], ["Ge", 0.125, 0.875, 0.196], ["Ge", 0.375, 0.625, 0.196], ["Ge", 0.625, 0.375, 0.196], ["Ge", 0.875, 0.125, 0.196], ["Ge", 0.625, 0.875, 0.196], ["Ge", 0.875, 0.625, 0.196], ["Ge", 0.0, 0.25, 0.1568], ["Ge", 0.25, 0.0, 0.1568], ["Ge", 0.0, 0.75, 0.1568], ["Ge", 0.25, 0.5, 0.1568], ["Ge", 0.5, 0.25, 0.1568], ["Ge", 0.75, 0.0, 0.1568], ["Ge", 0.5, 0.75, 0.1568], ["Ge", 0.75, 0.5, 0.1568], ["Ge", 0.125, 0.125, 0.1176], ["Ge", 0.375, 0.375, 0.1176], ["Ge", 0.125, 0.625, 0.1176], ["Ge", 0.375, 0.875, 0.1176], ["Ge", 0.625, 0.125, 0.1176], ["Ge", 0.875, 0.375, 0.1176], ["Ge", 0.625, 0.625, 0.1176], ["Ge", 0.875, 0.875, 0.1176], ["Ge", 0.9958, 0.0036, 0.0776], ["Ge", 0.248, 0.2508, 0.0765], ["Ge", 0.0015, 0.4998, 0.079], ["Ge", 0.2486, 0.7497, 0.0787], ["Ge", 0.4953, 0.006, 0.0783], ["Ge", 0.7482, 0.2531, 0.0793], ["Ge", 0.501, 0.4999, 0.0783], ["Ge", 0.7502, 0.7528, 0.0778], ["Ge", 0.1279, 0.3838, 0.0376], ["Ge", 0.374, 0.129, 0.0356], ["Ge", 0.113, 0.8648, 0.0403], ["Ge", 0.376, 0.6235, 0.0396], ["Ge", 0.6206, 0.3714, 0.0388], ["Ge", 0.8747, 0.1383, 0.0391], ["Ge", 0.63, 0.8896, 0.0405], ["Ge", 0.8827, 0.6283, 0.0399], ["Ge", 0.9769, 0.2849, 0.9985], ["Ge", 0.2543, 0.9723, 0.004], ["Ge", 0.0314, 0.7139, 0.9966], ["Ge", 0.2427, 0.5145, 0.9967], ["Ge", 0.522, 0.2332, 0.9948], ["Ge", 0.7269, 0.0415, 0.0016], ["Ge", 0.482, 0.7822, 0.0056], ["Ge", 0.7663, 0.4889, 0.0048], ["O", 0.5199, 0.7137, 0.5112], ["Sr", 0.5783, 0.3334, 0.7354], ["Al", 0.1965, 0.286, 0.7746], ["O", 0.8359, 0.8867, 0.892], ["Al", 0.8711, 0.9113, 0.5199], ["Sr", 0.7825, 0.5903, 0.7882], ["O", 0.1274, 0.1129, 0.3977], ["O", 0.0218, 0.2571, 0.6232], ["Sr", 0.9434, 0.3275, 0.7445], ["O", 0.9519, 0.7752, 0.6218], ["N", 0.1142, 0.1665, 0.751], ["O", 0.7065, 0.4499, 0.872], ["O", 0.3406, 0.5161, 0.8303], ["O", 0.709, 0.5585, 0.9649], ["Sr", 0.9642, 0.8271, 0.84], ["Sr", 0.3448, 0.6963, 0.5572], ["Sr", 0.7473, 0.108, 0.9151], ["O", 0.5711, 0.9817, 0.5859], ["Sr", 0.8284, 0.5617, 0.6625], ["Sr", 0.2814, 0.2039, 0.6988], ["O", 0.9835, 0.9503, 0.4269], ["O", 0.5813, 0.2723, 0.5783], ["Sr", 0.1302, 0.0709, 0.4637], ["O", 0.4551, 0.3003, 0.9558], ["O", 0.7201, 0.9179, 0.5058], ["O", 0.8776, 0.1391, 0.7168], ["Sr", 0.055, 0.6379, 0.7457], ["Sr", 0.718, 0.1171, 0.5553], ["Al", 0.4769, 0.9781, 0.8631], ["N", 0.5716, 0.7077, 0.5459], ["Al", 0.4653, 0.2215, 0.55], ["O", 0.9299, 0.7817, 0.5031], ["O", 0.9092, 0.0265, 0.6359], ["O", 0.9954, 0.3951, 0.8858], ["N", 0.3514, 0.1429, 0.578], ["Sr", 0.6049, 0.4727, 0.5562], ["Sr", 0.2337, 0.7814, 0.928], ["Sr", 0.3101, 0.5542, 0.6539], ["Sr", 0.5531, 0.3658, 0.6377], ["Sr", 0.5128, 0.9412, 0.511], ["O", 0.1373, 0.4304, 0.7639], ["O", 0.9432, 0.1572, 0.889], ["Al", 0.05, 0.3886, 0.6519], ["O", 0.7833, 0.7819, 0.4314], ["Sr", 0.8896, 0.8391, 0.687], ["Sr", 0.2796, 0.781, 0.8193], ["O", 0.3637, 0.9323, 0.6343], ["Sr", 0.8108, 0.2119, 0.6599], ["O", 0.5413, 0.1433, 0.5146], ["O", 0.7273, 0.2382, 0.4344], ["O", 0.7688, 0.3715, 0.7805], ["O", 0.1314, 0.1219, 0.5313], ["O", 0.3532, 0.2821, 0.7626], ["Al", 0.0703, 0.681, 0.6345], ["N", 0.3131, 0.9107, 0.5613], ["Sr", 0.6865, 0.814, 0.5984], ["Sr", 0.215, 0.3038, 0.5934], ["O", 0.7299, 0.4658, 0.6135], ["N", 0.0185, 0.9359, 0.7358], ["O", 0.1638, 0.4031, 0.5393], ["O", 0.4143, 0.6463, 0.9073], ["O", 0.4606, 0.4519, 0.4305], ["O", 0.7318, 0.8393, 0.8195], ["Sr", 0.8331, 0.3116, 0.8425], ["Sr", 0.3509, 0.524, 0.7618], ["O", 0.6278, 0.0064, 0.8708], ["Sr", 0.4995, 0.5125, 0.9531], ["Sr", 0.1434, 0.0795, 0.8521], ["Al", 0.0858, 0.0174, 0.7755], ["O", 0.3929, 0.1049, 0.8585], ["O", 0.6127, 0.9052, 0.7532], ["O", 0.088, 0.7002, 0.6818], ["O", 0.6144, 0.6229, 0.4108], ["O", 0.9237, 0.0439, 0.5009], ["Sr", 0.772, 0.0081, 0.4469], ["Sr", 0.9993, 0.7346, 0.4446], ["O", 0.2062, 0.7297, 0.6147], ["O", 0.4142, 0.3438, 0.5228], ["O", 0.0311, 0.528, 0.6266], ["O", 0.3631, 0.8673, 0.9877], ["Sr", 0.5368, 0.5818, 0.8513], ["O", 0.8209, 0.654, 0.7252], ["Sr", 0.6063, 0.6993, 0.7157], ["Sr", 0.3463, 0.1177, 0.93], ["Sr", 0.5428, 0.9941, 0.6812], ["O", 0.5456, 0.7509, 0.9615], ["Sr", 0.3961, 0.0587, 0.7792], ["O", 0.216, 0.9653, 0.7958], ["O", 0.972, 0.7692, 0.9552], ["Sr", 0.8437, 0.3616, 0.4777], ["O", 0.1928, 0.2279, 0.9009], ["Sr", 0.0012, 0.9762, 0.9309], ["O", 0.0177, 0.228, 0.9559], ["Sr", 0.3409, 0.3122, 0.8565], ["N", 0.6241, 0.1298, 0.975], ["O", 0.7763, 0.5015, 0.5203], ["O", 0.6294, 0.7585, 0.8893], ["O", 0.8828, 0.2544, 0.5414], ["N", 0.1565, 0.6339, 0.9792], ["Al", 0.0431, 0.2632, 0.9078], ["O", 0.0232, 0.2501, 0.4769], ["O", 0.4227, 0.9005, 0.9025], ["Sr", 0.4058, 0.6438, 0.4572], ["O", 0.3742, 0.8632, 0.412], ["O", 0.2015, 0.3768, 0.66], ["Sr", 0.9112, 0.4416, 0.5699], ["Sr", 0.1619, 0.4063, 0.4716], ["Al", 0.7078, 0.8732, 0.8665], ["O", 0.6809, 0.8165, 0.6648], ["O", 0.9805, 0.6316, 0.8112], ["O", 0.538, 0.0253, 0.4377], ["Al", 0.4208, 0.9998, 0.5923], ["O", 0.3614, 0.4886, 0.5845], ["Sr", 0.7614, 0.7824, 0.9495], ["O", 0.1338, 0.867, 0.8772], ["O", 0.9757, 0.0219, 0.8102], ["O", 0.3735, 0.0228, 0.7167], ["Al", 0.3117, 0.4499, 0.5381], ["O", 0.858, 0.9262, 0.568], ["O", 0.2098, 0.6998, 0.4294], ["Al", 0.9627, 0.9198, 0.6026], ["O", 0.2514, 0.7084, 0.7578], ["O", 0.8102, 0.9804, 0.965], ["Sr", 0.2243, 0.8684, 0.7121], ["N", 0.4888, 0.502, 0.6972], ["O", 0.4765, 0.8869, 0.8224], ["Al", 0.0476, 0.1026, 0.6328], ["Al", 0.2216, 0.0475, 0.5616], ["O", 0.8708, 0.3932, 0.9812], ["O", 0.9772, 0.5017, 0.4392], ["O", 0.1977, 0.9938, 0.9591], ["Al", 0.5938, 0.826, 0.7944], ["O", 0.1122, 0.097, 0.6757], ["O", 0.6065, 0.214, 0.6815], ["Sr", 0.4913, 0.2487, 0.4584], ["Sr", 0.1182, 0.4845, 0.8332], ["Al", 0.99, 0.1748, 0.5185], ["O", 0.1759, 0.2756, 0.8222], ["Sr", 0.7372, 0.6921, 0.4946], ["Al", 0.4987, 0.7717, 0.9148], ["N", 0.1148, 0.9903, 0.6009], ["O", 0.3074, 0.5645, 0.5061], ["Sr", 0.8136, 0.9966, 0.7675], ["O", 0.5737, 0.6725, 0.7883], ["Sr", 0.8506, 0.5061, 0.9158], ["Al", 0.2393, 0.8813, 0.6081], ["O", 0.9309, 0.3877, 0.6822], ["O", 0.2762, 0.2415, 0.438], ["Al", 0.0247, 0.086, 0.7154]]}, "definitions": "The barrier for holes is the channel's valence edge less the insulator's, and that for electrons is the insulator's conduction edge less the channel's. By our own rule, the glass's valence edge passes over one filled level for every 20 anions, which in oxides usually puts it 0.2 to 0.7 eV under the highest, and with nitrogen can put it further. Its conduction edge passes over up to as many empty levels that are spread over fewer than ten atoms.", "run_times": ["r²SCAN and HSE06 on the channel's crystal in our DFT code (8 atoms): 44 s on 16 vCPUs (Intel Xeon).", "melt, quench and vibrations of the glass with PET-MAD, 6 runs (111 atoms): 1,860 to 1,926 s each on 4 vCPUs (AMD EPYC).", "r²SCAN relaxation of the glass in our DFT code, 6 runs (111 atoms): 168 to 1,199 s each on 16 vCPUs (Intel Xeon).", "levels of the glass in our DFT code, once with HSE06 and twice with dielectric-dependent PBE0, 6 runs (111 atoms): 402 to 811 s each on 16 vCPUs (Intel Xeon).", "melt and quench of the insulator on the channel with PET-MAD, 10 runs (237 atoms): 472 to 1,606 s each on 16 vCPUs (AMD EPYC, Intel Xeon).", "r²SCAN relaxation of the stack in our DFT code, 10 runs (237 atoms): 484 to 1,150 s each on 16 vCPUs (AMD EPYC, Intel Xeon)."]}